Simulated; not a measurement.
{"formula": "LaMg9Ga3", "space_group": "C2/m", "property": "electric field gradients and quadrupole couplings", "method": {"name": "r²SCAN", "program": "dft", "known_error": "In our tests on 74 crystals, 83 quadrupole couplings of various elements lay typically 10% from the measured ones, and within 25% four times in five, though small ones can be far off."}, "notes": ["The gradients are for atoms at rest. Vzz is the tensor's principal value of largest size. A coupling is the size of eQVzz/h, for the isotope's tabulated quadrupole moment Q (Stone, IAEA, INDC(NDS)-0833, 2021). A site's number counts its element's sites in the structure's order."], "caution": "Some of these results are doubtful; see the notes after them.", "values": {"sites": {"La": {"Vzz_1e21_V_per_m2": -4.63, "asymmetry": 0.19, "isotope": "139La", "quadrupole_coupling_size_MHz": 23.1, "highest_NQR_line_MHz": 4.93}, "Mg1": {"Vzz_1e21_V_per_m2": -0.31, "asymmetry": 0.73, "isotope": "25Mg", "quadrupole_coupling_size_MHz": 1.5, "highest_NQR_line_MHz": 0.414}, "Mg2": {"Vzz_1e21_V_per_m2": 0.47, "asymmetry": 0.45, "isotope": "25Mg", "quadrupole_coupling_size_MHz": 2.25, "highest_NQR_line_MHz": 0.652}, "Mg3": {"Vzz_1e21_V_per_m2": 0.47, "asymmetry": 0.88, "isotope": "25Mg", "quadrupole_coupling_size_MHz": 2.27, "highest_NQR_line_MHz": 0.613}, "Ga1": {"Vzz_1e21_V_per_m2": -1.51, "asymmetry": 0.9, "Vzz_axis": "at 57° to its shortest bond (to Mg)", "isotope": "69Ga", "quadrupole_coupling_size_MHz": 6.23, "highest_NQR_line_MHz": 3.51}, "Ga2": {"Vzz_1e21_V_per_m2": 3.41, "asymmetry": 0.87, "Vzz_axis": "at 67° to its shortest bond (to Mg)", "isotope": "69Ga", "quadrupole_coupling_size_MHz": 14.1, "highest_NQR_line_MHz": 7.9}}}, "structure": {"cell": {"a": 5.707, "b": 13.971, "c": 7.583, "beta": 111.76}, "sites": [["La", "2a", 0, 0, 0], ["Mg", "2c", 0, 0, 0.5], ["Mg", "8j", 0.1027, 0.39, 0.2125], ["Mg", "8j", 0.1741, 0.1778, 0.3465], ["Ga", "2d", 0, 0.5, 0.5], ["Ga", "4e", 0.25, 0.25, 0]], "relaxed_in": "r²SCAN", "starting_structure": "a calculated one from the Alexandria database"}, "ground_state": {"method": "r²SCAN", "program": "dft", "energy_above_hull_meV_per_atom": 52, "magnetic_order": "none"}, "notes_on_the_results": {"notes": ["By Löwdin's projections, Ga1's p orbital along the axis of Vzz holds 1.19 electrons, and the two across it 1.19 each on average; Ga2's p orbital along the axis of Vzz holds 0.84 electrons, and the two across it 1.20 each on average. These counts move charge from anions to cations, so they compare only between sites with like neighbours, and to about 0.03 electron. In our tests such counts followed large changes of a gradient, but not always those of about 10%.", "At La, Mg1, Mg2 and Mg3, a coarser mesh of k-points may change the gradient by up to a quarter, or by 0.04 × 10²¹ V/m² where it is small.", "Where the asymmetry is near 1, Vzz's sign and axis say little."]}, "run_times": {"this_property": ["r²SCAN single point with electric field gradients, 2 runs (13 atoms): 14 s (375 k-points) and 30 s (756 k-points) on 16 vCPUs (AMD EPYC).", "r²SCAN single point (13 atoms, 375 k-points): 18 s on 16 vCPUs (AMD EPYC).", "Together these used 17 vCPU-minutes."]}}